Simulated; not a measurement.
{"formula": "Ba3SrCa3", "space_group": "P6/mmm", "property": "relaxed structure and formation energy", "method": {"name": "r²SCAN", "program": "dft", "known_error": "On alloys and other crystals with few anions or none in our tests, it missed measured formation enthalpies by 0.05 eV per atom and volumes by 1.5% on average. Its competing phases and elements may have used any of our builds. Put on one zero, their energies agreed within 0.13 meV per atom in nine of ten, but about one magnetic run in fifty ended in another state."}, "notes": ["A learned potential took the relaxation's first steps, and DFT finished it. No distortion of lower symmetry was looked for, except any that an order of spins or orbitals brings, so the crystal may be unstable against one.", "The hull is built from a list of measured and predicted phases of these elements, in the same method. Most of those were relaxed by a learned potential and then loosely by DFT, which in a few left the potential's cell as it was.", "The states at the Fermi level are averaged over about 0.1 eV.", "A label such as Ba1 counts that element's sites, in the structure's order.", "The formation energy is relative to bcc Ba, fcc Sr (ferromagnetic in r²SCAN, unlike the real metal; the moments lower that metal by about 8 meV per Sr atom) and fcc Ca.", "Our list of phases has no other structure of this formula, so none was compared."], "caution": "Some of these results are doubtful; see the notes after them.", "structure": {"cell": {"a": 7.652, "c": 15.611}, "sites": [["Ba", "2c", "1/3", "2/3", 0], ["Ba", "2d", "1/3", "2/3", 0.5], ["Ba", "2e", 0, 0, 0.1237], ["Sr", "2e", 0, 0, 0.3774], ["Ca", "6i", 0.5, 0, 0.2544]], "relaxed_in": "r²SCAN", "before_relaxation": {"source": "a calculated one from the Alexandria database", "space_group": "P6/mmm", "cell": {"a": 7.546, "c": 15.431}, "sites": [["Ba", "2c", "1/3", "2/3", 0], ["Ba", "2d", "1/3", "2/3", 0.5], ["Ba", "2e", 0, 0, 0.127], ["Sr", "2e", 0, 0, 0.3772], ["Ca", "6i", 0.5, 0, 0.2544]]}}, "values": {"formation_energy_eV_per_atom": 0.008, "energy_above_hull_meV_per_atom": 20, "cohesive_energy_eV_per_atom": 2.01, "band_gap_eV": 0.0, "states_at_fermi_level_per_eV_per_atom": 0.85, "unenhanced_sommerfeld_coefficient_mJ_per_K2_per_mol_of_atoms": 2.0, "density_g_per_cm3": 2.6, "volume_Å3_per_atom": 56.54, "magnetic_order": "ferrimagnetic", "kind_of_order_is_decided_in_this_method": false, "net_moment_μB_per_formula_unit": 0.13, "dimensions_of_bonding": 3, "is_polar": false, "nearest_neighbours_Å": {"Ca–Ca": 3.83, "Sr–Sr": 3.83, "Ba–Ba": 3.86}, "neighbours": {"Ba1": "9 Ba (3 at 4.42 and 6 at 4.82 Å) and 6 Ca at 4.54 Å", "Ba2": "3 Ba at 4.42 Å, 6 Ca at 4.43 Å and 6 Sr at 4.81 Å", "Ba3": "7 Ba (1 at 3.86 and 6 at 4.82 Å), 1 Sr at 3.96 Å and 6 Ca at 4.34 Å", "Sr": "1 Sr at 3.83 Å, 7 Ba (1 at 3.96 and 6 at 4.81 Å) and 6 Ca at 4.28 Å", "Ca": "4 Ca at 3.83 Å, 2 Sr at 4.28 Å and 6 Ba (2 at 4.34, 2 at 4.43 and 2 at 4.54 Å) [icosahedron]"}, "lowest_mixture_of_other_formulas": [{"formula": "Ba13Sr2", "space_group": "P-1", "share_of_atoms": 0.494, "formation_energy_eV_per_atom": -0.022, "structure_is_from": "Alexandria"}, {"formula": "Ca", "share_of_atoms": 0.39}, {"formula": "Sr2Ca", "space_group": "P-3m1", "share_of_atoms": 0.115, "formation_energy_eV_per_atom": -0.01, "structure_is_from": "our own calculations"}], "energy_above_that_mixture_meV_per_atom": 20}, "notes_on_the_results": {"notes": ["Another order lies about as low in the rougher runs, and the net moment is small, so the kind of order isn't decided.", "The relaxed crystal is itself among the listed phases, one from Alexandria.", "DFT often gives a metal weak moments that the real one lacks, so this one's may not be real."]}, "run_times": {"relaxation_and_ground_state": ["The learned potential PET-MAD, first guess at the structure, which DFT may not use (14 atoms): 11 s on 4 vCPUs (AMD EPYC).", "r²SCAN single point, 2 runs (14 atoms): 18 s (75 k-points, light settings) and 76 s (18 k-points, spin-polarised) on 4 vCPUs (AMD EPYC).", "r²SCAN single point, 22 runs (spin-polarised, light settings): from 20 s (14 atoms, 75 k-points) to 5.0 min (28 atoms, 72 k-points) on 16 vCPUs (AMD EPYC), summing to 32 min.", "r²SCAN relaxation, 8 runs (14 atoms, spin-polarised): from 72 s (75 k-points, 5 steps) to 8.6 min (75 k-points, 10 steps) on 16 vCPUs (AMD EPYC), summing to 20 min.", "r²SCAN relaxation, 3 runs (14 atoms, spin-polarised): from 8.7 min (75 k-points, 3 steps) to 18 min (196 k-points, 2 steps) on 16 vCPUs (AMD EPYC), summing to 40 min.", "r²SCAN single point with band energies (14 atoms, 196 k-points, bands at 56 k-points, spin-polarised): 3.0 min on 16 vCPUs (AMD EPYC).", "Together these used 25 vCPU-hours."]}}